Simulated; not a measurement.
{"material": "amorphous Ta₀.₉Y₀.₁O₂.₄ on monolayer WS₂", "family": "amorphous insulators on monolayer channels", "design": {"channel": "WS2", "host": "Ta", "guest": "Y", "share": 0.1, "nitrogen": 0}, "what": "one periodic stack of amorphous Ta₀.₉Y₀.₁O₂.₄ and monolayer WS₂, with two interfaces", "formula": "Ta29W12Y3H8O81S24", "method": "A stack is periodic, with one perfect trigonal prismatic sheet of 12 formula units between the two faces of a film of the insulator. The film was melted and quenched alone by the learned potential PET-MAD, with every mass set to 25 u, and four hydrogens on each face, which extra anions balance (two H₂O in an oxide). Restraints kept it within 21 Å, the anions apart, and each hydrogen on an anion near its face. That potential, with D3's dispersion, laid the sheet on the film and set the stack's height. Then r²SCAN+rVV10 relaxed its atoms for up to about eight steps at Γ, and r²SCAN at one other k-point lined up the sheet and the film's middle by the potentials at their atoms. The insulator's edges are medians over 6 cells of the glass alone, which PET-MAD quenched and r²SCAN relaxed. They are from PBE0 with 1/ε∞ of exact exchange, in one snapshot of PET-MAD's zero-point and 300 K vibrations. The sheet is cut from the 2H crystal, as r²SCAN+rVV10 relaxes that. Its edges are the free sheet's in HSE06, each moved as spin–orbit coupling moves r²SCAN's. The code is our DFT code, but for the crystal, the spin–orbit shifts and the glass's ε∞, which are VASP's.", "check_against_measurements": {"summary": "This method failed its check, against 20 barriers for holes by photoemission on MoS₂ and WS₂ of one or more layers. A change of insulator was 1.31 eV off (root mean square), where 0.5 was allowed and predicting no change gives 1.28. The values were 1.0 eV off, and the worst, one each of TiO₂ and ZnO, 2.5 eV. Three changes of channel on silica were 0.95 eV off, against 0.57. Six conduction edges by internal photoemission were from 0.4 eV too low to 1.4 eV too high. These figures are from before hydrogen was tethered to the anions in the melt. The channel's gap, which the barrier for electrons subtracts, is unchecked, as are the density, the permittivity and the bonds.", "properties": {}}, "caveats": ["The barriers rest on the dipoles of the film's faces, which the potential and the assumed amount of hydrogen set, and the standard errors leave that out. The potential feels no long-range field, and nothing keeps a film unpolarised. So a stack's barriers are for the film's middle, between faces whose own can differ by 2 eV. An insulator that is grown on a sheet may meet it quite differently, and its screening of the sheet's gap isn't included.", "A stack has a gap if r²SCAN gives it over 0.3 eV at its one k-point. The others are averaged in, and the mean is unsound if they are the majority.", "By our own rule, a cell is partly crystallised if its cations' strongest Bragg peak is over half a perfect crystal's. Glassy ones have 0.15 to 0.4 of it, and some lie between.", "The hybrid's gaps of these glasses can miss those of real films by about 2 eV either way. Silica's is 9.9 eV against a measured 8.9 (Afanas'ev and Stesmans, 2000).", "The quick quench leaves defects in some films, such as molecules of water, or silicon with under four anions."], "this_stack": {"electron_barrier_ev": 1.117, "hole_barrier_ev": 2.36, "r2scan_gap_at_one_k_point_ev": 2.498}, "mean_of_all_stacks": {"electron_barrier_ev": 0.688, "hole_barrier_ev": 2.789, "percent_with_a_gap": 100.0}, "partly_crystallised": false, "strongest_bragg_peak_of_the_cations": 0.224, "closest_pair_across_without_hydrogen": {"atoms": "S–O", "angstrom": 3.02}, "hydrogens_on_no_anion": 0, "oxygens_with_two_or_more_hydrogens": 1, "quench_ps": 13.8, "structure_from_learned_potential": {"lattice_angstrom": [[10.97, 0.0, 0.0], [-5.485, 9.5, 0.0], [0.0, 0.0, 26.298]], "sites_fractional": [["W", 0.1725, 0.6694, 0.0523], ["S", 0.8371, 0.3365, 0.9932], ["S", 0.8389, 0.337, 0.1121], ["W", 0.3379, 0.0029, 0.0526], ["S", 0.0046, 0.6705, 0.9944], ["S", 0.0047, 0.67, 0.1114], ["W", 0.1714, 0.1698, 0.0523], ["S", 0.8381, 0.8362, 0.9932], ["S", 0.8369, 0.8364, 0.1121], ["W", 0.3378, 0.5025, 0.0518], ["S", 0.0046, 0.169, 0.9927], ["S", 0.0048, 0.17, 0.1115], ["W", 0.505, 0.8362, 0.0521], ["S", 0.1708, 0.503, 0.9924], ["S", 0.1711, 0.5017, 0.1108], ["W", 0.5046, 0.3371, 0.0526], ["S", 0.1707, 0.0024, 0.9937], ["S", 0.1721, 0.0042, 0.1121], ["W", 0.6708, 0.6694, 0.0525], ["S", 0.3381, 0.3352, 0.9927], ["S", 0.3376, 0.3367, 0.1116], ["W", 0.8374, 0.0026, 0.0524], ["S", 0.5048, 0.6694, 0.9926], ["S", 0.5033, 0.669, 0.1116], ["W", 0.6723, 0.1696, 0.0529], ["S", 0.3376, 0.8367, 0.9929], ["S", 0.3389, 0.8373, 0.1112], ["W", 0.8367, 0.5019, 0.0529], ["S", 0.5061, 0.1703, 0.9941], ["S", 0.5046, 0.1703, 0.1119], ["W", 0.004, 0.8375, 0.053], ["S", 0.6715, 0.5027, 0.9932], ["S", 0.6708, 0.5031, 0.1121], ["W", 0.0042, 0.336, 0.0519], ["S", 0.6716, 0.0036, 0.9929], ["S", 0.671, 0.0023, 0.1119], ["O", 0.0961, 0.8109, 0.7056], ["O", 0.3019, 0.2337, 0.5016], ["Ta", 0.1762, 0.0087, 0.7229], ["O", 0.4773, 0.8743, 0.4602], ["Ta", 0.0523, 0.7062, 0.419], ["O", 0.8894, 0.388, 0.7928], ["Ta", 0.9134, 0.5513, 0.8171], ["O", 0.9442, 0.9108, 0.7314], ["Ta", 0.9238, 0.6413, 0.5822], ["Y", 0.3082, 0.823, 0.5182], ["O", 0.7521, 0.579, 0.8195], ["Ta", 0.1829, 0.039, 0.4804], ["O", 0.6089, 0.2473, 0.5311], ["Ta", 0.5897, 0.8251, 0.6063], ["O", 0.471, 0.4447, 0.2702], ["O", 0.6347, 0.3077, 0.7397], ["O", 0.194, 0.6331, 0.4617], ["O", 0.0783, 0.1882, 0.751], ["Ta", 0.2599, 0.3445, 0.7629], ["O", 0.8879, 0.5625, 0.6491], ["O", 0.9777, 0.2787, 0.6552], ["O", 0.714, 0.6499, 0.3335], ["Ta", 0.1086, 0.2365, 0.6361], ["O", 0.2681, 0.2865, 0.8283], ["O", 0.7754, 0.4484, 0.35], ["Ta", 0.7782, 0.8056, 0.3745], ["O", 0.1058, 0.7393, 0.5615], ["O", 0.8248, 0.2971, 0.4611], ["O", 0.6229, 0.8371, 0.3709], ["Ta", 0.7737, 0.4077, 0.4961], ["O", 0.9004, 0.0045, 0.4109], ["O", 0.206, 0.4804, 0.7846], ["O", 0.0214, 0.1138, 0.5794], ["O", 0.1871, 0.25, 0.3098], ["Ta", 0.5035, 0.2138, 0.6833], ["O", 0.0837, 0.3226, 0.465], ["O", 0.3934, 0.7336, 0.7386], ["O", 0.5152, 0.2285, 0.304], ["O", 0.8089, 0.1332, 0.7368], ["O", 0.4422, 0.836, 0.5823], ["O", 0.3245, 0.0337, 0.5303], ["O", 0.9204, 0.9397, 0.3222], ["O", 0.0139, 0.4965, 0.2691], ["O", 0.7192, 0.103, 0.3963], ["Ta", 0.8821, 0.0396, 0.7667], ["O", 0.0074, 0.2367, 0.3705], ["O", 0.0263, 0.7545, 0.2779], ["O", 0.3446, 0.2228, 0.7424], ["O", 0.702, 0.7152, 0.4429], ["Ta", 0.1981, 0.6269, 0.7529], ["O", 0.206, 0.0297, 0.3344], ["O", 0.5019, 0.6295, 0.6322], ["O", 0.3379, 0.9439, 0.2612], ["Ta", 0.3597, 0.1679, 0.8247], ["O", 0.7042, 0.6701, 0.7164], ["O", 0.0053, 0.9404, 0.509], ["O", 0.1352, 0.093, 0.6675], ["Ta", 0.5722, 0.7377, 0.7342], ["O", 0.3229, 0.5775, 0.2884], ["Ta", 0.3823, 0.0524, 0.3289], ["O", 0.3512, 0.0271, 0.6967], ["O", 0.7535, 0.0005, 0.5969], ["O", 0.9514, 0.7861, 0.3961], ["Ta", 0.3371, 0.4348, 0.3189], ["O", 0.6218, 0.8594, 0.6787], ["O", 0.9119, 0.5668, 0.4565], ["O", 0.6932, 0.8627, 0.7805], ["O", 0.1844, 0.6639, 0.2035], ["O", 0.5453, 0.4172, 0.6794], ["O", 0.7464, 0.5001, 0.2572], ["O", 0.403, 0.2227, 0.6176], ["O", 0.1913, 0.0084, 0.7955], ["Y", 0.8534, 0.3495, 0.7018], ["O", 0.1671, 0.1114, 0.4185], ["Ta", 0.4267, 0.4383, 0.6291], ["O", 0.2522, 0.3678, 0.5913], ["O", 0.1951, 0.8787, 0.453], ["Ta", 0.5377, 0.9446, 0.3973], ["Ta", 0.9049, 0.5576, 0.2976], ["O", 0.8932, 0.782, 0.6233], ["Ta", 0.6308, 0.4776, 0.7631], ["Ta", 0.8979, 0.7236, 0.6923], ["O", 0.087, 0.5359, 0.7011], ["O", 0.9041, 0.0848, 0.8366], ["Ta", 0.0654, 0.0967, 0.3559], ["Ta", 0.6053, 0.4327, 0.3153], ["O", 0.9351, 0.534, 0.8871], ["Y", 0.2353, 0.7086, 0.2899], ["O", 0.7868, 0.6204, 0.5327], ["O", 0.4614, 0.0784, 0.3943], ["O", 0.4748, 0.53, 0.7601], ["O", 0.2815, 0.4926, 0.3862], ["Ta", 0.8635, 0.9748, 0.5454], ["O", 0.6152, 0.4366, 0.4708], ["Ta", 0.2445, 0.4945, 0.453], ["O", 0.1041, 0.6861, 0.799], ["O", 0.5258, 0.353, 0.8165], ["O", 0.8486, 0.563, 0.7397], ["Ta", 0.8959, 0.1785, 0.4299], ["O", 0.676, 0.7773, 0.5475], ["O", 0.5163, 0.4451, 0.5629], ["O", 0.4188, 0.5534, 0.4881], ["O", 0.3386, 0.1324, 0.8957], ["O", 0.4736, 0.4243, 0.3649], ["O", 0.4755, 0.0879, 0.8099], ["O", 0.2767, 0.3765, 0.6842], ["O", 0.3998, 0.876, 0.3407], ["Ta", 0.6153, 0.5966, 0.4969], ["O", 0.0833, 0.642, 0.3579], ["Ta", 0.441, 0.2373, 0.5464], ["O", 0.6465, 0.2074, 0.6535], ["O", 0.8808, 0.4558, 0.5557], ["O", 0.8353, 0.0685, 0.4954], ["H", 0.2912, 0.9703, 0.2361], ["H", 0.1439, 0.7106, 0.1846], ["H", 0.014, 0.8308, 0.2907], ["H", 0.1024, 0.5728, 0.2142], ["H", 0.5716, 0.1411, 0.7984], ["H", 0.9527, 0.5858, 0.9185], ["H", 0.9287, 0.1771, 0.8487], ["H", 0.3904, 0.0985, 0.9147]]}, "structure_after_r2scan": {"lattice_angstrom": [[10.97, 0.0, 0.0], [-5.485, 9.5, 0.0], [0.0, 0.0, 26.298]], "sites_fractional": [["W", 0.1888, 0.6714, 0.0512], ["S", 0.8537, 0.3378, 0.9916], ["S", 0.8549, 0.3381, 0.1112], ["W", 0.3538, 0.0047, 0.0514], ["S", 0.021, 0.6729, 0.993], ["S", 0.0203, 0.6718, 0.1103], ["W", 0.188, 0.172, 0.0513], ["S", 0.8543, 0.8384, 0.9916], ["S", 0.8534, 0.8385, 0.1113], ["W", 0.3545, 0.5045, 0.0507], ["S", 0.021, 0.1712, 0.9914], ["S", 0.0211, 0.172, 0.1108], ["W", 0.5213, 0.8384, 0.0511], ["S", 0.1877, 0.5049, 0.9911], ["S", 0.188, 0.5034, 0.1102], ["W", 0.5209, 0.3388, 0.0513], ["S", 0.1864, 0.0044, 0.992], ["S", 0.1881, 0.0058, 0.1114], ["W", 0.6878, 0.6715, 0.0514], ["S", 0.3544, 0.3377, 0.9912], ["S", 0.3545, 0.3388, 0.1109], ["W", 0.8542, 0.0048, 0.0513], ["S", 0.5217, 0.6719, 0.9914], ["S", 0.5205, 0.6711, 0.1108], ["W", 0.6884, 0.1714, 0.0516], ["S", 0.3546, 0.8386, 0.9915], ["S", 0.3551, 0.8387, 0.1107], ["W", 0.8528, 0.5035, 0.0515], ["S", 0.522, 0.1716, 0.9923], ["S", 0.5209, 0.1717, 0.111], ["W", 0.0205, 0.8399, 0.0518], ["S", 0.6876, 0.5049, 0.9915], ["S", 0.687, 0.5046, 0.1112], ["W", 0.0209, 0.3381, 0.0509], ["S", 0.688, 0.0052, 0.9916], ["S", 0.6877, 0.0045, 0.1111], ["O", 0.0859, 0.8173, 0.7021], ["O", 0.2886, 0.2384, 0.5055], ["Ta", 0.1641, 0.0175, 0.7192], ["O", 0.4711, 0.8653, 0.4604], ["Ta", 0.0451, 0.7022, 0.4219], ["O", 0.8793, 0.3911, 0.7918], ["Ta", 0.9038, 0.5546, 0.8154], ["O", 0.9329, 0.9089, 0.7285], ["Ta", 0.9282, 0.6504, 0.581], ["Y", 0.3117, 0.8344, 0.5186], ["O", 0.7419, 0.5812, 0.8161], ["Ta", 0.1845, 0.0446, 0.4826], ["O", 0.6207, 0.2542, 0.5409], ["Ta", 0.5871, 0.8284, 0.6097], ["O", 0.463, 0.4454, 0.2738], ["O", 0.6286, 0.3071, 0.7351], ["O", 0.1831, 0.6296, 0.465], ["O", 0.0804, 0.1695, 0.7499], ["Ta", 0.257, 0.3402, 0.7634], ["O", 0.8834, 0.5665, 0.6466], ["O", 0.9674, 0.2792, 0.6532], ["O", 0.7119, 0.6466, 0.3361], ["Ta", 0.1023, 0.2458, 0.6321], ["O", 0.268, 0.2774, 0.8271], ["O", 0.7654, 0.4401, 0.3512], ["Ta", 0.776, 0.8034, 0.3764], ["O", 0.1119, 0.7552, 0.5623], ["O", 0.819, 0.2917, 0.466], ["O", 0.6201, 0.8344, 0.3725], ["Ta", 0.773, 0.4068, 0.5011], ["O", 0.8982, 0.0004, 0.414], ["O", 0.1846, 0.4604, 0.7845], ["O", 0.0202, 0.1349, 0.5722], ["O", 0.1818, 0.2492, 0.3136], ["Ta", 0.4932, 0.2128, 0.678], ["O", 0.074, 0.317, 0.4692], ["O", 0.3797, 0.7209, 0.7411], ["O", 0.5048, 0.2262, 0.3056], ["O", 0.8157, 0.1416, 0.7384], ["O", 0.4478, 0.8467, 0.5824], ["O", 0.3477, 0.0568, 0.5225], ["O", 0.9139, 0.9375, 0.3242], ["O", 0.0037, 0.4944, 0.271], ["O", 0.7136, 0.1002, 0.3996], ["Ta", 0.8767, 0.0357, 0.7668], ["O", 0.9981, 0.2309, 0.3741], ["O", 0.0223, 0.753, 0.2788], ["O", 0.3418, 0.2205, 0.7393], ["O", 0.6955, 0.7047, 0.4445], ["Ta", 0.1848, 0.6141, 0.754], ["O", 0.1978, 0.0236, 0.337], ["O", 0.496, 0.6375, 0.6414], ["O", 0.3352, 0.9441, 0.2626], ["Ta", 0.3579, 0.1557, 0.821], ["O", 0.6955, 0.6722, 0.7144], ["O", 0.0078, 0.9378, 0.5135], ["O", 0.1222, 0.0958, 0.6609], ["Ta", 0.563, 0.7371, 0.7321], ["O", 0.3122, 0.5759, 0.2939], ["Ta", 0.3753, 0.0491, 0.3307], ["O", 0.3349, 0.0295, 0.6889], ["O", 0.7623, 0.9924, 0.6023], ["O", 0.9479, 0.7862, 0.3983], ["Ta", 0.3301, 0.4342, 0.3232], ["O", 0.6093, 0.8733, 0.6816], ["O", 0.8931, 0.5566, 0.4532], ["O", 0.6849, 0.8614, 0.7789], ["O", 0.1848, 0.6565, 0.2053], ["O", 0.5381, 0.4191, 0.6798], ["O", 0.7379, 0.4995, 0.2597], ["O", 0.4044, 0.2403, 0.6127], ["O", 0.1876, 0.004, 0.7915], ["Y", 0.8433, 0.349, 0.7003], ["O", 0.1669, 0.1134, 0.4205], ["Ta", 0.419, 0.4447, 0.6311], ["O", 0.2498, 0.3898, 0.5915], ["O", 0.1872, 0.8762, 0.4558], ["Ta", 0.5328, 0.9406, 0.3982], ["Ta", 0.8972, 0.5566, 0.3001], ["O", 0.8863, 0.7858, 0.6201], ["Ta", 0.6203, 0.4724, 0.7606], ["Ta", 0.8893, 0.7243, 0.6902], ["O", 0.0786, 0.5337, 0.7], ["O", 0.9067, 0.0773, 0.8366], ["Ta", 0.0592, 0.0929, 0.3588], ["Ta", 0.5978, 0.4295, 0.3178], ["O", 0.9259, 0.5401, 0.8855], ["Y", 0.2271, 0.7094, 0.2911], ["O", 0.7847, 0.6142, 0.5317], ["O", 0.4546, 0.0739, 0.3962], ["O", 0.4639, 0.5235, 0.7594], ["O", 0.2704, 0.4853, 0.3912], ["Ta", 0.8663, 0.9724, 0.5473], ["O", 0.5839, 0.413, 0.4833], ["Ta", 0.2343, 0.4906, 0.4578], ["O", 0.0962, 0.6853, 0.7972], ["O", 0.5218, 0.345, 0.8134], ["O", 0.8411, 0.5643, 0.7371], ["Ta", 0.8891, 0.1738, 0.4342], ["O", 0.6655, 0.7692, 0.5498], ["O", 0.5178, 0.468, 0.5668], ["O", 0.4137, 0.5563, 0.4904], ["O", 0.3446, 0.1112, 0.8907], ["O", 0.4693, 0.4252, 0.3683], ["O", 0.4753, 0.0825, 0.8006], ["O", 0.2656, 0.372, 0.6841], ["O", 0.3943, 0.8725, 0.3419], ["Ta", 0.6078, 0.6016, 0.5014], ["O", 0.0762, 0.6422, 0.3599], ["Ta", 0.456, 0.266, 0.5405], ["O", 0.6381, 0.2038, 0.6509], ["O", 0.8999, 0.4683, 0.5549], ["O", 0.8182, 0.0501, 0.4968], ["H", 0.2983, 0.9772, 0.2361], ["H", 0.1517, 0.7034, 0.1827], ["H", 0.0134, 0.8322, 0.2904], ["H", 0.0999, 0.5665, 0.2143], ["H", 0.5702, 0.1363, 0.7878], ["H", 0.9484, 0.5959, 0.9161], ["H", 0.9206, 0.1623, 0.8525], ["H", 0.4143, 0.1066, 0.9117]]}, "definitions": "The barrier for holes is the channel's valence edge less the insulator's, and that for electrons is the insulator's conduction edge less the channel's. By our own rule, the glass's valence edge passes over one filled level for every 20 anions, which in oxides usually puts it 0.2 to 0.7 eV under the highest, and with nitrogen can put it further. Its conduction edge passes over up to as many empty levels that are spread over fewer than ten atoms.", "run_times": ["r²SCAN and HSE06 on the channel in our DFT code, 2 runs (3 to 12 atoms): 22 to 28 s each on 16 vCPUs (AMD EPYC, Intel Xeon).", "melt, quench and vibrations of the glass with PET-MAD, 6 runs (102 atoms): 2,096 to 2,597 s each on 4 vCPUs (AMD EPYC).", "r²SCAN relaxation of the glass in our DFT code, 6 runs (102 atoms): 348 to 755 s each on 16 vCPUs (AMD EPYC).", "levels of the glass in our DFT code, once with HSE06 and twice with dielectric-dependent PBE0, 6 runs (102 atoms): 241 to 563 s each on 16 vCPUs (AMD EPYC).", "melt and quench of the film with PET-MAD, 16 runs (121 atoms): 1,140 to 2,093 s each on 4 vCPUs (AMD EPYC, Intel Xeon).", "relaxation of the sheet on the film with PET-MAD and D3, 16 runs (157 atoms): 261 to 845 s each on 4 vCPUs (AMD EPYC, Intel Xeon).", "r²SCAN+rVV10 relaxation of the stack in our DFT code, 16 runs (157 atoms): 61 to 223 s each on 16 vCPUs (AMD EPYC, Intel Xeon)."]}